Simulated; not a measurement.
{"formula": "WIr2", "space_group": "Pnma", "property": "electric field gradients and quadrupole couplings", "method": {"name": "r²SCAN", "program": "dft", "known_error": "These runs use's own PAW data, which differ from the ground state's."}, "notes": ["The gradients are for atoms at rest. Vzz is the tensor's principal value of largest size. A coupling is the size of eQVzz/h, for the isotope's tabulated quadrupole moment Q (Stone, IAEA, INDC(NDS)-0833, 2021). A site's number counts its element's sites in the structure's order.", "Spin–orbit coupling is left out, which can move the gradients at and beside W and Ir. In our tests it moved some heavy elements' by next to nothing, and Bi's in Bi₂Se₃ by over half.", "We haven't compared a gradient at W with measurement, so the known error doesn't cover it."], "caution": "Some of these results are doubtful; see the notes after them.", "structure": {"cell": {"a": 4.801, "b": 4.381, "c": 8.346}, "sites": [["W", "4c", 0.1703, 0.25, 0.1569], ["Ir", "4c", 0.1571, 0.25, 0.8281], ["Ir", "4c", 0.1666, 0.25, 0.4932]], "relaxed_in": "r²SCAN", "starting_structure": "a calculated one from the Alexandria database"}, "values": {"sites": {"W": {"Vzz_1e21_V_per_m2": 5.59, "asymmetry": 0.73}, "Ir1": {"Vzz_1e21_V_per_m2": -11.0, "asymmetry": 0.44, "Vzz_axis": "along b", "isotope": "191Ir", "quadrupole_coupling_size_MHz": 218, "highest_NQR_line_MHz": 112}, "Ir2": {"Vzz_1e21_V_per_m2": 9.17, "asymmetry": 0.03, "Vzz_axis": "along its bonds to Ir and W", "isotope": "191Ir", "quadrupole_coupling_size_MHz": 181, "highest_NQR_line_MHz": 90.5}}}, "ground_state": {"method": "r²SCAN", "program": "dft", "energy_above_hull_meV_per_atom": 0, "magnetic_order": "none"}, "notes_on_the_results": {"notes": ["By Löwdin's projections in the DFT code, Ir1's d orbitals hold 7.86 electrons, and dxy + dx²−y² − (dxz + dyz)/2 − dz² is +0.02, with z along the axis of Vzz; Ir2's d orbitals hold 7.87 electrons, and dxy + dx²−y² − (dxz + dyz)/2 − dz² is 0.00, with z along the axis of Vzz. These counts move charge from anions to cations, so they compare only between sites with like neighbours, and to about 0.03 electron. A positive imbalance makes Vzz more positive, but uneven p orbitals, which aren't counted, often outweigh it.", "The gradient at Ir1 and Ir2 is less sure than the known error says.", "At W, a coarser mesh of k-points may change the gradient by up to a quarter, or by 0.04 × 10²¹ V/m² where it is small."]}, "run_times": {"this_property": ["r²SCAN single point with electric field gradients (12 atoms, 1,080 k-points): 2.5 min on 4 vCPUs (Intel Xeon).", "r²SCAN single point with electric field gradients on a coarser k-mesh as a check (12 atoms, 500 k-points): 88 s on 4 vCPUs (Intel Xeon).", "r²SCAN single point (12 atoms, 500 k-points): 41 s on 4 vCPUs (AMD EPYC).", "Together these used 19 vCPU-minutes."]}}